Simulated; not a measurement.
{"formula": "Mn3NiRh12", "space_group": "P4/mmm", "property": "plasma frequency and Fermi velocity", "method": {"name": "r²SCAN", "program": "The DFT code and BoltzTraP2 26.3.1", "known_error": "In our tests on 28 metals, its plasma frequencies missed the measured ones by 13% in the median and were mostly too high, most of all in the magnets Fe and FeSn, at 1.7 and 2.6 times the measured."}, "notes": ["BoltzTraP2 interpolated the bands from 1586 irreducible k-points. The sums over the Fermi surface are at 300 K, without spin–orbit coupling. The plasma frequency is Drude's, unscreened. All electrons are taken to have one mean free path λ, which isn't calculated. Correlations that make electrons heavier are left out.", "These are the figures of the magnetic order that is given, and can change much with that order.", "The remaining notes are on the crystal's structure and ground state.", "r²SCAN can give a metal moments that are too large, or that the real one lacks, and can choose the wrong order."], "structure": {"cell": {"a": 3.779, "c": 15.187}, "sites": [["Mn", "1a", 0, 0, 0], ["Mn", "2g", 0, 0, 0.2525], ["Ni", "1b", 0, 0, 0.5], ["Rh", "1c", 0.5, 0.5, 0], ["Rh", "1d", 0.5, 0.5, 0.5], ["Rh", "2h", 0.5, 0.5, 0.2514], ["Rh", "4i", 0, 0.5, 0.1261], ["Rh", "4i", 0, 0.5, 0.3782]], "relaxed_in": "r²SCAN", "starting_structure": "a calculated one from the Alexandria database"}, "values": {"plasma_frequency_eV": 4.62, "rms_fermi_velocity_1e5_m_per_s": 3.18, "resistivity_times_mean_free_path_1e-16_ohm_m2": 8.06, "lowest_plasma_frequency_eV": 3.91, "highest_plasma_frequency_eV": 4.94, "resistivity_times_mean_free_path_along_best_axis_1e-16_ohm_m2": 7.11, "resistivity_times_mean_free_path_along_worst_axis_1e-16_ohm_m2": 11.0, "spin_polarisation_of_current_percent": -1}, "ground_state": {"method": "r²SCAN", "program": "dft", "energy_above_hull_meV_per_atom": 21, "magnetic_order": "ferrimagnetic"}, "notes_on_the_results": {"notes": ["The plasma frequency is 4.94 eV in the ab plane and 3.91 along c, with a root mean square of 4.62.", "The resistivity times λ is 7.11 × 10⁻¹⁶ Ω m² in the ab plane and 11.0 along c, with a harmonic mean of 8.06.", "The mean plasma frequency is 3.25 eV for the majority spin and 3.28 eV for the minority spin, which add in squares. In these sums the two spins have 0.66 and 0.43 states per eV and atom, with root-mean-square velocities of 2.88 and 3.60 × 10⁵ m/s. With one relaxation time, the current's spin polarisation is 1%, in favour of the minority spin."]}, "run_times": {"this_property": ["r²SCAN single point with band energies, 20 runs (16 atoms, 972 k-points, spin-polarised): from 35 s (bands at 160 k-points) to 1.7 min (bands at 200 k-points) on 16 vCPUs, summing to 23 min.", "BoltzTraP2, band interpolation and Boltzmann transport, 5 runs (16 atoms): from 9 s (39 bands, 45 irreducible k-points) to 34 s (42 bands, 1,586 irreducible k-points) on 4 vCPUs, summing to 75 s.", "Together these used 6.2 vCPU-hours."]}}